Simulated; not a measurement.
{"formula": "TlZnPO4", "space_group": "P2_1", "property": "electronic permittivity and Born charges", "method": {"name": "HSE06 perturbation theory, with the ions held, on the structure from r²SCAN", "program": "dft", "known_error": "In our tests of HSE06 on 19 crystals without moments, the electronic permittivity was typically 2% from the measured one, and at worst 35% too low."}, "notes": ["The indices and the reflectance, at normal incidence, hold well below the gap and above the vibrations, and the polarisability is by Clausius and Mossotti's relation. A single permittivity is a mean over directions, and the single index and the reflectance follow from the mean electronic permittivity. The principal indices are listed lowest first, and the birefringence is their spread.", "Tensors have x along a and y in the plane of a and b, and a Born tensor is that of the atom at its site's listed position, with a row for each direction of the field. An element's sites are numbered in the structure's order.", "The structure's stability wasn't tested in HSE06.", "The values leave out spin–orbit coupling.", "The remaining notes are on the crystal's structure and ground state.", "The gap in r²SCAN is typically 20 to 30% too narrow, by our tests.", "With spin–orbit coupling a gap in r²SCAN is usually too narrow, so it needn't be nearer the real one than the gap without."], "values": {"electronic_permittivity": 3.13, "refractive_index": 1.77, "principal_refractive_indices": [1.77, 1.77, 1.772], "birefringence": 0.002, "reflectance_below_the_gap": 0.077, "electronic_polarisability_Å3_per_formula_unit": 10.4, "electronic_permittivity_tensor": [[3.13, 0, 0], [0, 3.13, 0], [0, 0, 3.14]], "born_charges_e": [{"site": "Tl1", "mean": 1.77, "tensor": [[1.8, 0.02, -0.05], [0.02, 1.86, 0.03], [-0.07, 0.04, 1.64]]}, {"site": "Tl2", "mean": 1.74, "tensor": [[1.89, 0.01, 0.15], [-0.01, 1.71, 0.2], [0.09, 0.23, 1.61]]}, {"site": "Zn1", "mean": 2.26, "tensor": [[2.19, -0.03, -0.06], [-0.05, 2.35, 0.1], [0.08, -0.04, 2.23]]}, {"site": "Zn2", "mean": 2.21, "tensor": [[2.15, 0.01, -0.18], [0.04, 2.29, 0.01], [-0.03, -0.06, 2.18]]}, {"site": "P1", "mean": 3.58, "tensor": [[3.52, -0.03, 0.12], [0.02, 3.56, 0.01], [-0.04, 0.04, 3.65]]}, {"site": "P2", "mean": 3.56, "tensor": [[3.53, 0.13, 0.04], [0.12, 3.6, 0.12], [0.04, 0.06, 3.54]]}, {"site": "O1", "mean": -1.87, "tensor": [[-2.54, -0.09, -0.38], [-0.04, -1.68, -0.11], [-0.33, -0.09, -1.37]]}, {"site": "O2", "mean": -1.89, "tensor": [[-1.49, -0.12, 0], [-0.12, -1.95, 0.64], [0, 0.62, -2.21]]}, {"site": "O3", "mean": -1.89, "tensor": [[-1.81, -0.21, 0.28], [-0.22, -2.27, 0.27], [0.29, 0.28, -1.58]]}, {"site": "O4", "mean": -1.91, "tensor": [[-1.78, 0.51, -0.02], [0.43, -2.51, -0.16], [-0.04, -0.14, -1.43]]}, {"site": "O5", "mean": -1.92, "tensor": [[-1.51, -0.14, 0], [-0.27, -2.66, -0.39], [-0.06, -0.34, -1.57]]}, {"site": "O6", "mean": -1.88, "tensor": [[-1.92, 0.5, 0.65], [0.47, -1.59, -0.22], [0.66, -0.21, -2.14]]}, {"site": "O7", "mean": -1.87, "tensor": [[-1.43, 0.22, -0.12], [0.19, -1.51, -0.31], [-0.14, -0.27, -2.67]]}, {"site": "O8", "mean": -1.89, "tensor": [[-2.6, -0.06, -0.43], [-0.05, -1.19, -0.11], [-0.47, -0.06, -1.87]]}]}, "structure": {"cell": {"a": 8.756, "b": 5.48, "c": 8.774, "beta": 90.91}, "sites": [["Tl", "2a", 0.0022, 0, 0.1888], ["Tl", "2a", 0.4953, 0.5201, 0.6809], ["Zn", "2a", 0.1731, 0.0118, 0.5975], ["Zn", "2a", 0.3286, 0.4863, 0.0742], ["P", "2a", 0.1912, 0.5118, 0.4005], ["P", "2a", 0.3072, 0.9891, 0.9316], ["O", "2a", 0.0321, 0.492, 0.3234], ["O", "2a", 0.2012, 0.3554, 0.5464], ["O", "2a", 0.2191, 0.7803, 0.0105], ["O", "2a", 0.2199, 0.23, 0.9583], ["O", "2a", 0.2264, 0.7809, 0.44], ["O", "2a", 0.3128, 0.4193, 0.2887], ["O", "2a", 0.3206, 0.9357, 0.7601], ["O", "2a", 0.467, 0.0111, 0.0063]], "relaxed_in": "r²SCAN", "starting_structure": "a calculated one from the Materials Project"}, "ground_state": {"method": "r²SCAN", "program": "dft", "energy_above_hull_meV_per_atom": 0, "magnetic_order": "none"}, "run_times": {"this_property": ["HSE06 single point (28 atoms, 8 k-points): 42 s on 16 vCPUs (Intel Xeon).", "HSE06 DFPT permittivity and Born charges with their ground state (28 atoms, 8 k-points, further k-points of its own for the field's response): 3.5 min on 16 vCPUs (Intel Xeon).", "Together these used 67 vCPU-minutes."]}}